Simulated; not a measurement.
{"fragment": "MoOBr2", "formula": "MoOBr2", "face": "Mo(110)", "about": "Part of a network of reactions for the thermal atomic layer deposition of Mo on itself. The slab was cut from the crystal at rev-vdW-DF2's lattice (a = 3.149 Å), and is 6.7 Å thick, with its lowest 50% of atoms held. In rev-vdW-DF2's tests of this slab with Cl, CO and an adatom, a finer k-mesh than the energies' moved an energy of adsorption by up to 0.03 eV (1.5%), a wider cell (where the site was the same) by 0.02 eV (0.8%), and more held layers by 0.02 eV (0.9%), where the percentages are of those energies' mean size. ", "method": "Plane-wave PAW DFT. rev-vdW-DF2 made the structures and vibrations, from starts that learned potentials proposed, and r²SCAN+rVV10, optB88-vdW and RPBE are single points on those structures. optB88-vdW is close kin to rev-vdW-DF2, so their agreement shows little, and RPBE has no dispersion, so it binds large fragments too weakly. A star marks what is adsorbed. Each fragment is alone in its cell on a clean face, where a film that grows is crowded and rough. Energies are electronic, with no zero-point energy unless they say so. The slab is Mo64, with its lowest 32 atoms held, in a cell of 1.12 nm² by 22.5 Å, with a dipole correction. Its k-mesh is 2×2 shifted for structures and 3×3 for energies, which are extrapolated from a Gaussian smearing of 0.2 eV. Each energy had a search for lower electronic states. rev-vdW-DF2's also tested for a magnet, and the other methods have spin only where it found one. Free molecules and solids were relaxed in rev-vdW-DF2 too, in cells and meshes of their own, and each method has one cutoff for them and the slab. Atoms count as bonded within 1.22 times the sum of their covalent radii plus 0.1 Å, and hollows of different stacking aren't told apart. Wavenumbers are with the slab held still, so by the reduced mass the stretch of a bond to one of its atoms is too low, by up to about half where that atom is much the lighter.", "search": "The learned potential PET-MAD relaxed 112 starts, which were made by docking it at random sites. It then tried 64 changes to the lowest. Another learned potential relaxed 144 more starts. DFT relaxed 7 of the proposed structures. Its state came from none of those searches' starts, but from a second search or a saddle's descent.", "known_errors": ["Against 9 binding energies of H, O and small molecules on Ru, Rh and Ir, derived from measurements, the mean absolute error was 0.33 eV (29% of the mean size) in rev-vdW-DF2, 0.49 (43%) in r²SCAN+rVV10, 0.33 (29%) in optB88-vdW and 0.29 (25%) in RPBE. In rev-vdW-DF2, all of them were too strong. RPBE's error is mostly that of NH₃ and two alkanes, which it binds too weakly or not at all. In rev-vdW-DF2, 7 differences between them of over 0.2 eV (0.61 on average) were 25% off, and 100% had the right sign. So rev-vdW-DF2 missed our pass mark (0.2 eV and 25%, with differences under 50% off and 85% right in sign). Trends between faces are barely tested. No measured case had a halogen, a precursor or a large ligand, or was on Mo or a compound.", "In all 26 whole reactions that were checked against tabulated enthalpies (of metal halides, carbonyls and RuO₄), all four methods put the way from the gaseous precursor to the film too far uphill, by a mean 1.6 to 1.9 eV a molecule (47% to 57% of the mean size). Their spread doesn't show this error, and how it's shared among the steps is unknown.", "A random 75 early fragments were searched again, about three times as hard and from another seed. In rev-vdW-DF2 that found a state over 0.1 eV lower (3% of a mean formation energy) in 6 of them, by at most 0.8 eV. The larger ones among them had had about 50 to 65 starts on PET-MAD, where later ones have 112."], "first_starts_that_became_something_else_on_PET-MAD": {"MoOBr* + Br*": 75, "MoBr2* + O*": 3, "MoO* + 2 Br*": 3, "Mo* + 2 Br* + O*": 2}, "adsorption_energy_eV": {"reaction": "MoOBr2(g) → MoOBr2*", "unpaired_electrons_in_the_gas": 2, "rev-vdW-DF2": -5.26, "r²SCAN+rVV10": -5.54, "optB88-vdW": -5.15, "RPBE": -3.31, "range": "2.23 eV, 46% of their mean size (0.39 eV without RPBE)", "signs": "agree"}, "formation_energy_eV": {"reaction": "Mo(solid) + 2 HBr(g) + H2O(g) → MoOBr2* + 2 H2(g)", "rev-vdW-DF2": -4.33, "r²SCAN+rVV10": -4.75, "optB88-vdW": -4.53, "RPBE": -2.9, "range": "1.85 eV, 45% of their mean size (0.42 eV without RPBE)", "signs": "agree"}, "desorption": {"about": "Whole, by detailed balance with an ideal gas, assuming that every collision sticks with no barrier, on 15 sites a nm². It may react sooner. The adsorbate's atoms vibrate harmonically on a rigid slab, with imaginary modes and those under 50 cm⁻¹ raised to that, which understates the entropy of what is loosely bound.", "°C": [200, 300, 400], "rev-vdW-DF2_zero_point_change_on_adsorbing_eV": 0.01, "free_energy_of_adsorption_at_10_Pa_eV": {"rev-vdW-DF2": [-3.8, -3.51, -3.22], "r²SCAN+rVV10": [-4.08, -3.79, -3.5], "optB88-vdW": [-3.69, -3.4, -3.11], "RPBE": [-1.86, -1.57, -1.28]}, "log10_rate_constant_per_s": {"rev-vdW-DF2": [-36.8, -27.2, -20.5], "r²SCAN+rVV10": [-39.8, -29.7, -22.6], "optB88-vdW": [-35.7, -26.3, -19.7], "RPBE": [-16.1, -10.1, -6.0], "range": [23.7, 19.6, 16.6], "range_without_RPBE": [4.1, 3.4, 2.9]}}, "in_rev-vdW-DF2": {"bonded": "Mo to 4 Mo; Br to 3 Mo (×2); O to 3 Mo", "bonds_to_the_slab_Å": {"Mo1–Mo(s)": [2.42, 2.55, 2.58, 3.14], "Br2–Mo(s)": [2.77, 2.8, 2.85], "Br3–Mo(s)": [2.78, 2.82, 2.92], "O4–Mo(s)": [2.1, 2.13, 2.13]}, "own_bonds_Å": {"Mo1–Br2": 2.79, "Mo1–Br3": 2.7, "Mo1–O4": 2.32}, "bader_charge_e": -1.69, "bader_charges_e": {"Mo1": 0.47, "Br2": -0.53, "Br3": -0.52, "O4": -1.11}, "work_function_eV": {"clean": 4.84, "with_it": 4.34}, "d_band_centre_of_the_bonded_atoms_when_clean_eV": -0.21, "largest_move_of_a_slab_atom_Å": 0.15, "wavenumbers_cm-1": "49 59 63 79 105 113 133 173 204 258 326 449", "poses_and_their_eV_above_it_on_the_structures_mesh": [["Mo to 4 Mo; Br to 3 Mo (×2); O to 3 Mo", 0.0], ["Mo to 3 Mo; Br to 2 Mo; Br to 3 Mo; O to 2 Mo", 0.07], ["Mo to 4 Mo; Br to 3 Mo; Br to 2 Mo; O to 2 Mo", 0.16], ["Mo to 3 Mo; Br to 2 Mo; Br to 3 Mo; O to 1 Mo", 0.18]], "structure_Å": "Mo1 0.00 0.00 1.85; Br2 -1.16 2.51 2.28; Br3 0.41 -2.62 2.36; O4 2.27 0.06 1.38; Mo(s) -0.82 -1.62 0.07; Mo(s) -1.66 0.89 0.09; Mo(s) 2.04 -1.65 0.14; Mo(s) 1.08 1.01 -0.06; Mo(s) -2.62 3.52 0.06; Mo(s) 0.17 3.51 0.03; Mo(s) 0.22 -4.23 0.05; Mo(s) 3.78 0.88 0.13"}, "doubts": ["Some of these results are doubtful; see the notes after them."], "notes_on_the_results": {"doubts": ["In DFT 3 of its 7 starts didn't stay whole, and the lowest of those became MoOBr* + Br*, so this minimum may be a high and short-lived one, whose energy is no guide to how strongly the face binds it."]}, "run_times": ["a search for a fragment's poses with the learned potential PET-MAD (68 atoms): 330 s on 16 vCPUs (AMD EPYC).", "relaxations with a learned potential, and not DFT (68 atoms): 21 s on one shared H100.", "rev-vdW-DF2 relaxation of a slab, 8 runs (64 to 68 atoms): 29 to 166 s each on 16 vCPUs (AMD EPYC).", "rev-vdW-DF2 single point on a slab, with a search for lower electronic states, 4 runs (64 to 68 atoms): 19 to 379 s each on 16 vCPUs (AMD EPYC).", "r²SCAN+rVV10 single point on a slab, with a search for lower electronic states, 2 runs (64 to 68 atoms): 123 to 150 s each on 16 vCPUs (AMD EPYC).", "optB88-vdW single point on a slab, with a search for lower electronic states, 2 runs (64 to 68 atoms): 37 to 60 s each on 16 vCPUs (AMD EPYC).", "RPBE single point on a slab, with a search for lower electronic states, 2 runs (64 to 68 atoms): 32 to 48 s each on 16 vCPUs (AMD EPYC).", "rev-vdW-DF2 force constants of an adsorbate by finite differences in the DFT code (68 atoms): 349 s on 16 vCPUs (AMD EPYC)."]}